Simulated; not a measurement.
{"formula": "Al2O3", "space_group": "Pna2_1", "property": "point defect", "of": {"defect": "S on O's site", "site": ["O", "4a", 0.0204, 0.8243, 0.1288]}, "method": {"name": "HSE06 supercell at one k-point, with the atoms held where r²SCAN left them after a search in PBEsol, and corrected for its size", "program": "VASP 6.6.1, with our DFT code for the band gap and the permittivities, and pydefect 0.10.1 for the correction", "known_error": "This sort of defect wasn't checked systematically, but donors' levels deeper than 0.1 eV were 0.3 eV from measured ones on average, and anion vacancies' 0.5 eV; it binds localised holes less deeply than our study in r²SCAN, by up to 2 eV in the widest gaps."}, "notes": ["VASP then ran HSE06 on six of the defect's structures and on the perfect cell, with the atoms held. Those are the states that were stable in r²SCAN or might become so, and the hybrid hasn't tested any other charge. The valence-band top is the perfect cell's highest level, moved by r²SCAN's step from its k-point to the true top, and the gap of 7.0 eV is HSE06's by our DFT code.", "No charge more positive than +4 was calculated, though it may reach one, so a level may be missing. An electron that might trap itself beside it wasn't sought. Only the nearest neighbours are listed, so longer bonds may be left out.", "The remaining notes are on the crystal's structure and ground state.", "A real form can lie above another if it is made at high pressure or temperature. DFT can also misrank two forms, as r²SCAN puts rutile above anatase, and hcp Co above bcc.", "The gap in r²SCAN is typically 20 to 30% too narrow, by our tests."], "caution": "Some of these results are doubtful; see the notes after them.", "values": {"host_band_gap_eV": 7.0, "stable_charges": [4, 2, 0], "further_charges_may_be_stable": true, "transition_levels": [{"charges": "+4/+2", "above_valence_band_eV": 1.02, "below_conduction_band_eV": 5.98}, {"charges": "+2/0", "above_valence_band_eV": 1.61, "below_conduction_band_eV": 5.39}]}, "structure": {"cell": {"a": 4.837, "b": 8.312, "c": 8.937}, "sites": [["Al", "4a", 0.1732, 0.0305, 0], ["Al", "4a", 0.1837, 0.66, 0.0098], ["Al", "4a", 0.1861, 0.346, 0.7881], ["Al", "4a", 0.177, 0.3476, 0.2007], ["O", "4a", 0.0204, 0.8243, 0.1288], ["O", "4a", 0.0216, 0.4881, 0.6353], ["O", "4a", 0.0186, 0.1685, 0.1411], ["O", "4a", 0.1567, 0.6686, 0.3742], ["O", "4a", 0.157, 0.999, 0.4054], ["O", "4a", 0.1567, 0.3388, 0.3997]], "relaxed_in": "r²SCAN", "starting_structure": "a measured one from the Crystallography Open Database"}, "ground_state": {"method": "r²SCAN", "program": "our DFT code", "energy_above_hull_meV_per_atom": 25, "magnetic_order": "none"}, "notes_on_the_results": {"notes": ["Charges from +4 to −2 were calculated, in a supercell of 80 atoms whose images lie 9.6 Å apart. There, at one mean-value k-point, away from Γ, VASP relaxed 25 defect structures with PBEsol, and then, with r²SCAN, the best at each charge that the defect held. A relaxation stops, often at its first step in the second functional, once it is predicted to gain under 4 meV more in the first or 8 meV in the second, and that gain is counted. One that runs out of steps may have up to 50 meV left. The size correction (after Kumagai and Oba) uses a static permittivity of 11.0 to 11.5 by axis. Of three sites it is on the one that is lowest at a charge of 0, by 0.21 and 0.51 eV in PBEsol. Its other charges were started only there, and on another site its levels may differ. Of the six sites that O has, only three were calculated.", "As the Fermi level rises through the gap, the defect's charge goes from +4 to +2, then 0. (+4/+2) lies 1.02 eV above the valence-band top and 5.98 eV below the conduction-band bottom. It takes more than one electron at once (negative U), and there the charge +3 lies 0.64 eV higher. (+2/0) lies 1.61 eV above the valence-band top and 5.39 eV below the conduction-band bottom. It takes more than one electron at once (negative U), and there the charge +1 lies 0.23 eV higher. No negative state was found to be stable in the gap.", "Counting from the valence-band top, the study from r²SCAN's energies, in the same gap, has (+4/+2) at 1.00 eV; (+2/+1) unsettled at 1.36 eV; (+1/0) at 1.85 eV. That study's energy at a charge of +1 isn't plain r²SCAN's, whose self-interaction tends to spread a carrier. The trapped hole's energy is taken from its orbital, as calculated in the same structure without that carrier.", "At a charge of 0, it has 5 Al at 2.18 to 2.30 Å, where O had 5 Al at 1.90 to 2.24 Å, and lies 0.3 Å off the site. At a charge of +2, it has 1 O at 1.73 Å and 1 Al at 2.34 Å, where O had 5 Al at 1.90 to 2.24 Å (of which 4 Al are now 2.29 to 2.90 Å away), and lies 0.9 Å off the site. At a charge of +4, it has 2 O at 1.63 Å, where O had 5 Al at 1.90 to 2.24 Å (of which 5 Al are now 2.42 to 3.63 Å away), and lies 1.6 Å off the site.", "At a charge of +4, HSE06 leaves a force of 0.7 eV/Å, net of any in the perfect cell, on an atom, so that state might gain up to some tenths of an eV by relaxing. With self-interaction taken out, the study in r²SCAN traps a hole 1.85 eV from the valence-band top, at a charge of +1. Methods can differ by half an eV or more on such a carrier, even on one structure.", "In the study in r²SCAN, the last hole at a charge of +4 is bound hardly more deeply, if at all, than one that traps itself in the perfect crystal, which gains 1.28 eV with its self-interaction avoided. So it may belong or pass to the host, and that charge may not be stable. HSE06 often makes so wide a gap too narrow, by a few tenths of an eV or, in the widest, by over 2 eV, so levels may lie further from one edge or both than is given, and one just inside the true gap may be missed.", "The remaining notes are on the crystal's structure and ground state.", "The crystal lies 25 meV per atom above another structure of this formula, a measured one (COD 2300448) in space group R-3c."]}, "run_times": {"this_property": ["Our DFT code, r²SCAN single point (40 atoms, 24 k-points): 17 s on 4 vCPUs (AMD EPYC).", "Our DFT code, HSE06 single point (40 atoms, 16 k-points): 67 s on 16 vCPUs (AMD EPYC).", "Our DFT code, r²SCAN single point with band energies (40 atoms, 54 k-points, bands at 4 k-points): 10 s on 16 vCPUs (AMD EPYC).", "Our DFT code, r²SCAN DFPT Γ-point phonons, permittivity and Born charges with their ground state (40 atoms, 24 k-points, further k-points of its own for the field's response): 94 s on 16 vCPUs (AMD EPYC).", "pydefect, finite-size charge corrections, 36 runs: 2 to 3 s each on 4 vCPUs, summing to 80 s.", "Its runs, timed or not, include those on the perfect crystal, and the semilocal search for the defect's structures."]}}